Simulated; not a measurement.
{"formula": "RbK4Ag3F12", "space_group": "Im-3", "property": "magnetic ground state among collinear orders", "method": {"name": "r²SCAN", "program": "dft", "known_error": "On oxides and halides that come out as metals without a U in our tests, it told rightly whether a magnet has a net moment or is an antiferromagnet in 25 of 44, and gave moments to 32 of 38 that have no magnetic order. Its competing phases and elements may have used any of our builds. Put on one zero, their energies agreed within 0.13 meV per atom in nine of ten, but about one magnetic run in fifty ended in another state."}, "notes": ["The moments are spins alone, and a site's is that within a sphere whose radius is about 0.4 of its atom's shortest bond.", "The polarisation is averaged over about 0.1 eV.", "Without a U, r²SCAN can turn an insulating oxide or halide with moments into a metal.", "r²SCAN can give a metal moments that are too large, or that the real one lacks, and can choose the wrong order."], "caution": "Some of these results are doubtful; see the notes after them.", "structure": {"cell": {"a": 9.098}, "sites": [["Rb", "2a", 0, 0, 0], ["K", "8c", 0.25, 0.25, 0.25], ["Ag", "6b", 0, 0.5, 0.5], ["F", "24g", 0, 0.1503, 0.3364]], "relaxed_in": "r²SCAN", "starting_structure": "a calculated one from the Alexandria database"}, "values": {"magnetic_order": "ferromagnetic", "kind_of_order_is_decided_in_this_method": false, "net_moment_μB_per_formula_unit": 2.0, "magnetisation_T": 0.062, "site_moments_μB": {"Ag": 0.36, "F": 0.07}, "spin_polarisation_at_fermi_level_percent": 100, "whole_band_gap_of_the_insulating_spin_eV": 2.52, "list_of_orders": [{"order": "parallel spins", "energy_meV_per_magnetic_atom": 0}, {"order": "spins opposed in 2/3 of the Ag–Ag pairs at 4.55 Å", "energy_meV_per_magnetic_atom": 0.0}, {"order": "spins opposed in all of the Ag–Ag pairs at 4.55 Å", "energy_meV_per_magnetic_atom": 1.4}, {"order": "spins opposed in 1/3 of the Ag–Ag pairs at 4.55 Å", "energy_meV_per_magnetic_atom": 1.4}]}, "ground_state": {"method": "r²SCAN", "program": "dft", "energy_above_hull_meV_per_atom": 57}, "notes_on_the_results": {"notes": ["By their coarse meshes of k-points, the list's energies can be several meV off.", "The magnetic order is undecided, since the lowest states are too close to rank with confidence. One of them has a net moment of 0.7 μB per formula unit, and the values are for another.", "This is the lowest state found from five collinear starts. The list's distances and energies, per Ag, are from rougher runs with fewer k-points, on the structure relaxed from parallel spins. With the full k-points, and relaxed only where that promised a gain, the best other state lies within 0.1 meV per Ag of it. The list leaves out the state without moments, which lies at +150.", "The ground state's Fermi level lies less than 0.1 eV above a gap of about 1.6 eV, with 2 electrons between them for every 20 atoms, and less than 0.1 eV below a gap of about 0.9 eV, with 1 hole between them for every 20 atoms. It is a half-metal, with its gap in the minority spin."]}}